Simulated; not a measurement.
{"formula": "Co5Ga4Ge", "space_group": "P4/mmm", "property": "magnetic ground state among collinear orders", "method": {"name": "r²SCAN", "program": "dft", "known_error": "On metals of V to Ni other than oxides and halides in our tests, it told rightly whether a magnet has a net moment or is an antiferromagnet in 82 of 96, made strong magnets' net moments 14% too large on average, and gave moments to 13 of 22 that have no magnetic order. Its competing phases and elements may have used one too. Put on one zero, their energies agreed within 0.13 meV per atom in nine of ten, but about one magnetic run in fifty ended in another state."}, "notes": ["The moments are spins alone, and a site's is that within a sphere whose radius is about 0.4 of its atom's shortest bond.", "A label such as Co1 counts that element's sites, in the structure's order.", "The polarisation is averaged over about 0.1 eV.", "Moments that are too large can reverse the polarisation's sign, as they do in iron.", "r²SCAN puts the magnetic metals Cr, Fe and Co too low in energy beside many of their compounds, so one that has been made can seem unstable, most of all where that element is among its competing phases.", "In our tests r²SCAN made most magnetic metals' net moments too large, a few by over half. A weak moment can be several times too large, and even a large one may not be real."], "caution": "Some of these results are doubtful; see the notes after them.", "structure": {"cell": {"a": 2.876, "c": 14.172}, "sites": [["Co", "1a", 0, 0, 0], ["Co", "2g", 0, 0, 0.1983], ["Co", "2g", 0, 0, 0.4014], ["Ga", "2h", 0.5, 0.5, 0.0991], ["Ga", "2h", 0.5, 0.5, 0.2974], ["Ge", "1d", 0.5, 0.5, 0.5]], "relaxed_in": "r²SCAN", "starting_structure": "a calculated one from the Alexandria database"}, "values": {"magnetic_order": "ferrimagnetic", "kind_of_order_is_decided_in_this_method": false, "net_moment_μB_per_formula_unit": 1.14, "magnetisation_T": 0.11, "site_moments_μB": {"Co1": 0.73, "Co2": -0.66, "Co3": 0.93}, "spin_polarisation_at_fermi_level_percent": 10, "list_of_orders": [{"order": "spins opposed in none of the Co3–Co3 pairs at 2.76 Å, none of the Co1–Co1 pairs at 2.86 Å, all of the Co1–Co2 pairs at 2.86 Å, none of the Co2–Co3 pairs at 2.92 Å and all of the Co1–Co3 pairs at 5.78 Å", "energy_meV_per_magnetic_atom": -8.9}, {"order": "the ground state's order (spins opposed in none of the Co3–Co3 pairs at 2.76 Å, none of the Co1–Co1 pairs at 2.86 Å, all of the Co1–Co2 pairs at 2.86 Å, all of the Co2–Co3 pairs at 2.92 Å and none of the Co1–Co3 pairs at 5.78 Å)", "energy_meV_per_magnetic_atom": -8.5}, {"order": "spins opposed in none of the Co3–Co3 pairs at 2.76 Å, half of the Co1–Co1 pairs at 2.86 Å, none of the Co1–Co2 pairs at 2.86 Å, none of the Co2–Co3 pairs at 2.92 Å and none of the Co1–Co3 pairs at 5.78 Å", "energy_meV_per_magnetic_atom": -5.9}, {"order": "spins opposed in all of the Co3–Co3 pairs at 2.76 Å, none of the Co1–Co1 pairs at 2.86 Å, all of the Co1–Co2 pairs at 2.86 Å, all of the Co2–Co3 pairs at 2.92 Å and none of the Co1–Co3 pairs at 5.78 Å", "energy_meV_per_magnetic_atom": -2.4}, {"order": "parallel spins", "energy_meV_per_magnetic_atom": 0}]}, "ground_state": {"method": "r²SCAN", "program": "dft", "energy_above_hull_meV_per_atom": 42}, "notes_on_the_results": {"notes": ["By their coarse meshes of k-points, the list's energies can be several meV off.", "The magnetic order is undecided, since the lowest states are too close to rank with confidence. One of them has a net moment of 2.0 μB per formula unit, and the values are for another. Spins are parallel out to 2.79 Å, and opposed in all of the Co1–Co2 pairs at 2.81 Å and in none of the Co1–Co1 pairs at 2.88 Å.", "This is the lowest state found from 31 collinear starts. The list's distances and energies, per Co, are from rougher runs with fewer k-points, on the structure relaxed from parallel spins. With the two compared states relaxed and with the full k-points, this state lies 12.0 meV per Co below parallel spins. The order that is lowest in the list has no final run to set against this one, so the pattern of the opposed spins is in doubt. The list leaves out further states, from −3.4 up."]}}